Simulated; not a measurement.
{"formula": "La8MgN5", "space_group": "C2/m", "property": "band gap", "method": {"name": "HSE06, without phonons or spin–orbit coupling", "program": "dft", "known_error": "In our tests HSE06 left no gap in two magnets that are measured to have one of about 1 eV or more."}, "notes": ["The calculation keeps the crystal's symmetry, so it could miss a gap that needs orbitals or charges to order, or atoms to pair.", "The remaining notes are on the crystal's structure and ground state.", "r²SCAN can give a metal moments that are too large, or that the real one lacks, and can choose the wrong order."], "caution": "The crystal's structure or ground state is in some doubt; see the notes after the results.", "structure": {"cell": {"a": 19.32, "b": 3.671, "c": 9.603, "beta": 104.46}, "sites": [["La", "4i", 0.0772, 0, 0.651], ["La", "4i", 0.2632, 0, 0.3418], ["La", "4i", 0.331, 0, 0.0101], ["La", "4i", 0.4095, 0, 0.6592], ["Mg", "2a", 0, 0, 0], ["N", "2d", 0, 0.5, 0.5], ["N", "4i", 0.1658, 0, 0.4885], ["N", "4i", 0.2046, 0, 0.8508]], "relaxed_in": "r²SCAN", "starting_structure": "a calculated one from the Alexandria database"}, "values": {"band_gap_eV": 0.0, "sizes_of_the_largest_moments_within_atomic_spheres_μB": {"Mg": 0.11}}, "ground_state": {"method": "r²SCAN", "program": "dft", "energy_above_hull_meV_per_atom": 51, "band_gap_eV": 0.0, "magnetic_order": "ferromagnetic", "kind_of_order_is_decided_in_this_method": false}, "notes_on_the_results": {"notes": ["Neither spin has a gap at the Fermi level in HSE06.", "The remaining notes are on the crystal's structure and ground state.", "The magnetic order is undecided, since a rougher run with opposed spins, which are slight within the atomic spheres, ended near or below parallel spins and wasn't followed up."]}, "run_times": {"this_property": ["HSE06 single point with band energies (14 atoms, 60 k-points, bands at 12 k-points, spin-polarised): 2.8 min on 16 vCPUs (AMD EPYC)."]}}